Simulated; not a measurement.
{"material": "amorphous Ga₅₅Zn₄₅ oxide", "family": "amorphous oxide semiconductors", "design": {"base": "Ga", "second": "Zn", "second_percent": 45, "third": null, "third_percent": 0, "fourth": null, "fourth_percent": 0}, "nominal_atomic_percent": {"Ga": 24.18, "O": 56.04, "Zn": 19.78}, "method": "One cell of this glass, which learned potentials quenched from the melt and DFT then relaxed. One cell's values scatter about the glass's. Springs kept the hot anions from pairing. So fast a quench leaves more disorder than a real glass has, and the composition may really crystallise or unmix. VASP then calculated the cells in r²SCAN+rVV10 at one k-point, without spin. A cell counts as relaxed if no force is over 0.15 eV/Å. A learned potential proposes how the ions follow a strain or a field, and directions in which it slides are pinned. That can leave one cell's modulus a fifth too high. The moduli are Voigt's averages, an upper bound. Neighbours are counted within 1.32 times the cation's usual distance to its three nearest anions, and their means are over the cations. The mean bond length averages each kind of bond's median. The formation energy is from the elements' crystals and molecules, whose runs had their own cutoff and k-meshes, with no correction. The electrons' responses are plain r²SCAN's. ε∞ is from our DFT code, by perturbation theory on a 3×3×3 mesh, with the cells as VASP had relaxed them. The ions' part of κ is VASP's, with Born charges from a finite field at one k-point. The spectrum is VASP's, of independent electrons on a 3×3×3 mesh, with the empty bands raised by HSE06's shift. Tauc's line is fitted where α is 30,000 to 200,000 per cm, and no gap is given where it ends well below the cells' lowest transitions. The index is at 633 nm, from our DFT code's ε∞, with that spectrum's dispersion.", "check_against_measurements": {"summary": "Against measurements on dense films and bulk glasses of oxides and oxynitrides, this method's mean error, and its root-mean-square error in a change, were: density 1% low and 5% (45 cases); Young's modulus 18% low and 21% (29 cases); index 1% high and 3% (34 cases); dielectric constant κ 3% low and 37% (76 cases); Tauc gap 13% low and 23% (31 cases, and 1 with no value). Over amorphous materials of all sorts, they were 1% high and 2% for 50 bond lengths, and 1% high and 13% for 53 coordination numbers. No formation energy or thermal conductivity was compared. Those cases had ε∞ from VASP's finite field at one k-point, so the index and κ with our DFT code's ε∞ haven't been compared with measurements.", "properties": {"density": {"bar": "met", "least_change_taken_as_resolved": "12%"}, "Young's modulus": {"bar": "missed, with an error in a change of 21% (23% among films), against a bar of 11% and 64% for predicting no change", "least_change_taken_as_resolved": "26%"}, "refractive index": {"bar": "missed, with an error in a change of 4.1% among films, against a bar of 3.5% and 19% for predicting no change", "least_change_taken_as_resolved": "7%"}, "dielectric constant κ": {"bar": "missed, with an error in a change of 37% (45% among films), against a bar of 15% and 90% for predicting no change", "least_change_taken_as_resolved": "57%"}, "mean bond length": {"bar": "missed, with an error in a change of 2.7% among films, against a bar of 2% and 22% for predicting no change", "least_change_taken_as_resolved": "4%"}, "mean coordination number": {"bar": "missed, with an error in a change of 13% (15% among films), against a bar of 10% and 69% for predicting no change", "least_change_taken_as_resolved": "17%"}}}, "atoms_in_the_cell": {"Ga": 24, "O": 56, "Zn": 20}, "density_g_per_cm3": 5.149, "youngs_modulus_gpa": 93.816, "mean_coordination": 4.295, "mean_bond_length_angstrom": 1.923, "formation_energy_ev_per_atom": -1.82, "static_dielectric_constant": 11.695, "refractive_index": 1.948, "bulk_modulus_gpa": 83.216, "shear_modulus_gpa": 35.75, "electronic_dielectric_constant": 3.66, "hse06_gap_between_levels_at_gamma_ev": 2.999, "failures": [], "structure_from_the_learned_potential": {"cubic_cell_side_angstrom": 10.804, "positions_angstrom": {"Ga": [[3.97, 0.863, 7.303], [5.143, 3.348, 3.868], [2.868, 8.688, 8.186], [6.771, 9.681, 0.718], [8.465, 9.136, 8.769], [1.829, 10.229, 5.573], [9.413, 7.952, 4.354], [10.447, 0.52, 3.608], [8.017, 2.965, 2.77], [7.757, 10.57, 3.315], [7.741, 6.657, 10.433], [0.44, 3.617, 4.477], [3.817, 7.907, 5.064], [4.823, 0.051, 4.15], [6.073, 1.677, 9.465], [1.798, 7.736, 0.062], [0.631, 2.32, 9.675], [5.822, 4.53, 1.17], [4.001, 8.796, 1.867], [0.024, 4.393, 7.167], [7.159, 0.539, 6.645], [0.471, 10.284, 8.747], [3.173, 3.72, 6.702], [10.483, 6.451, 9.19]], "O": [[9.478, 4.97, 8.433], [8.215, 7.348, 5.555], [1.358, 0.622, 9.922], [9.753, 2.409, 10.518], [7.37, 9.701, 7.439], [3.939, 5.062, 7.787], [0.125, 1.128, 1.909], [7.798, 8.547, 10.405], [3.202, 10.269, 1.1], [9.25, 9.853, 4.214], [0.302, 1.786, 4.807], [4.123, 9.146, 3.711], [1.577, 4.205, 5.921], [1.243, 8.683, 9.125], [4.583, 1.675, 3.331], [0.347, 7.405, 4.475], [5.414, 8.375, 0.793], [1.624, 3.292, 0.035], [8.491, 10.125, 1.522], [3.552, 0.257, 5.614], [9.563, 10.51, 9.29], [4.511, 1.819, 10.55], [0.687, 10.701, 6.953], [9.0, 7.436, 2.649], [6.547, 6.499, 9.081], [6.498, 10.54, 5.016], [0.919, 6.041, 7.606], [3.398, 7.536, 9.529], [9.837, 4.27, 5.575], [3.721, 10.271, 8.488], [1.212, 10.096, 3.866], [6.936, 0.42, 10.453], [2.733, 7.404, 1.762], [2.957, 6.42, 4.56], [6.853, 3.297, 9.373], [5.272, 7.47, 6.017], [4.694, 4.928, 10.547], [2.553, 8.575, 6.345], [0.176, 2.714, 7.956], [5.75, 1.259, 7.644], [8.421, 1.806, 6.606], [6.959, 3.588, 4.153], [1.226, 6.114, 10.223], [3.086, 2.327, 7.858], [4.495, 3.909, 5.458], [1.36, 4.141, 2.996], [9.336, 7.614, 8.25], [7.17, 5.736, 1.123], [4.563, 4.523, 2.548], [6.083, 10.516, 2.384], [0.622, 8.811, 1.111], [9.517, 3.93, 2.41], [6.959, 4.893, 6.866], [9.519, 6.534, 0.055], [8.617, 1.378, 3.419], [6.663, 2.891, 1.486]], "Zn": [[1.337, 10.69, 1.251], [8.711, 3.479, 9.352], [2.838, 5.377, 2.942], [5.375, 1.404, 1.528], [9.5, 8.456, 1.097], [9.0, 0.71, 0.208], [3.431, 3.501, 10.52], [7.968, 3.585, 5.83], [5.822, 4.725, 8.583], [9.038, 5.692, 1.994], [5.066, 6.987, 10.249], [8.261, 6.287, 7.204], [2.547, 5.784, 8.847], [10.319, 1.46, 6.568], [1.203, 8.24, 2.991], [6.831, 8.555, 5.973], [0.37, 3.121, 1.6], [1.384, 6.447, 5.746], [5.34, 5.565, 6.064], [3.326, 0.304, 10.178]]}}, "structure_relaxed_by_dft": {"cubic_cell_side_angstrom": 10.773, "positions_angstrom": {"Ga": [[3.906, 0.873, 7.289], [5.073, 3.343, 3.836], [2.848, 8.626, 8.142], [6.78, 9.652, 0.735], [8.441, 9.159, 8.786], [1.788, 10.195, 5.538], [9.398, 7.924, 4.397], [10.39, 0.519, 3.588], [7.991, 2.964, 2.787], [7.715, 10.519, 3.355], [7.78, 6.607, 10.42], [0.319, 3.664, 4.345], [3.803, 7.884, 5.068], [4.78, 0.051, 4.129], [6.106, 1.665, 9.441], [1.812, 7.685, 0.062], [0.696, 2.317, 9.606], [5.846, 4.513, 1.15], [4.01, 8.741, 1.865], [10.746, 4.429, 7.102], [7.109, 0.564, 6.638], [0.464, 10.243, 8.721], [3.082, 3.684, 6.658], [10.489, 6.479, 9.137]], "O": [[9.414, 5.026, 8.383], [8.164, 7.333, 5.578], [1.377, 0.603, 9.894], [9.812, 2.476, 10.544], [7.308, 9.708, 7.475], [3.907, 4.998, 7.755], [0.059, 1.094, 1.848], [7.814, 8.5, 10.418], [3.207, 10.213, 1.094], [9.22, 9.825, 4.274], [0.275, 1.822, 4.749], [4.095, 9.104, 3.705], [1.502, 4.201, 5.85], [1.221, 8.624, 9.098], [4.532, 1.664, 3.281], [0.38, 7.372, 4.485], [5.426, 8.321, 0.792], [1.691, 3.284, 0.001], [8.479, 10.09, 1.577], [3.505, 0.271, 5.585], [9.549, 10.527, 9.334], [4.526, 1.806, 10.506], [0.653, 10.686, 6.924], [9.019, 7.415, 2.674], [6.613, 6.473, 9.027], [6.454, 10.514, 5.021], [0.941, 6.032, 7.588], [3.403, 7.492, 9.497], [9.736, 4.309, 5.522], [3.693, 10.218, 8.447], [1.189, 10.073, 3.815], [6.958, 0.402, 10.429], [2.735, 7.335, 1.777], [3.052, 6.326, 4.57], [6.91, 3.272, 9.327], [5.21, 7.476, 6.112], [4.759, 4.916, 10.459], [2.497, 8.537, 6.306], [0.05, 2.749, 7.947], [5.685, 1.296, 7.62], [8.372, 1.837, 6.602], [6.892, 3.587, 4.132], [1.242, 6.053, 10.208], [2.937, 2.301, 7.845], [4.45, 3.816, 5.46], [1.364, 4.165, 2.917], [9.341, 7.665, 8.223], [7.218, 5.697, 1.149], [4.54, 4.512, 2.488], [6.044, 10.459, 2.395], [0.642, 8.775, 1.105], [9.548, 3.91, 2.553], [6.864, 4.901, 6.831], [9.56, 6.511, 0.077], [8.568, 1.366, 3.426], [6.684, 2.864, 1.456]], "Zn": [[1.352, 10.662, 1.258], [8.78, 3.415, 9.234], [2.822, 5.423, 2.849], [5.38, 1.387, 1.511], [9.489, 8.43, 1.099], [9.103, 0.746, 0.333], [3.487, 3.503, 10.468], [7.884, 3.614, 5.818], [5.826, 4.678, 8.552], [9.083, 5.664, 2.015], [5.114, 7.008, 10.141], [8.161, 6.303, 7.255], [2.548, 5.712, 8.841], [10.273, 1.487, 6.511], [1.178, 8.201, 2.969], [6.781, 8.542, 6.01], [0.38, 3.124, 1.522], [1.434, 6.375, 5.707], [5.217, 5.543, 6.052], [3.341, 0.288, 10.146]]}}, "run_times": ["r²SCAN response to a field in our DFT code, 4 runs (98 to 100 atoms): 24 to 26 s each on one H100."]}